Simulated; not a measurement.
{"formula": "Cs2Bi2Ga2O7", "space_group": "P-3m1", "property": "orbital make-up of the electronic states", "method": {"name": "r²SCAN, with Löwdin's projections of the states", "program": "our DFT code", "known_error": "In our tests on 61 crystals, our DFT code and VASP agreed within 0.05 eV on a centre and 1 point on a share nine times in ten, but another choice of orbitals often changes a share by 10 to 60% of itself, and typically moves a centre by 0.1 eV, or by 0.3 for an early metal's d and 0.7 for a metal's p."}, "notes": ["Our DFT code projects the states on free atoms' orbitals, made orthogonal by Löwdin's method, and our own script averages over energy, so counts and shares are approximate.", "A shell's centre is the mean energy of the middle 80% of its filled states, over all its element's atoms, and its marks are the means around their 10% and 90% points. Its count includes its share of the bonds, so a formally empty shell has one too.", "What a shell has below the lowest energy that is counted, as in the 2s bands of N, O and F, is left out, so its count can be short.", "Energies are from the valence-band top, and states are counted down to −12 eV, or −17 for Cs 5p, Bi 6s and Ga 4s. A shell may have gaps between its marks, so its centre is a mean and needn't be a level. Weight in a distant band can pull a mark far out, and the centre too.", "The shares of the highest filled and the lowest empty state are means over any states that are degenerate with them. Those within 0.3 eV can differ, since a flatter band nearby can outweigh that state.", "The rest of the states lies in shells that aren't named, such as most elements' outer s, or in no orbital, as between the atoms. Most metals' empty p shells aren't projected on, so their neighbours' counts and shares take in part of that weight.", "The empty d shell of Cs isn't projected on, so the other atoms' shares take in part of that weight.", "These states are calculated without spin–orbit coupling, which would split Bi 6p and Cs 5p."], "values": {"filled_shells": {"Cs 5p": {"electrons_per_atom": 5.9, "centre_eV": -6.14, "lower_mark_eV": -6.6, "upper_mark_eV": -5.3}, "Bi 6s": {"electrons_per_atom": 1.5, "centre_eV": -7.75, "lower_mark_eV": -8.9, "upper_mark_eV": -1.5}, "Bi 6p": {"electrons_per_atom": 1.6, "centre_eV": -2.35, "lower_mark_eV": -4.4, "upper_mark_eV": -0.3}, "Ga 4s": {"electrons_per_atom": 0.5, "centre_eV": -4.9, "lower_mark_eV": -9.2, "upper_mark_eV": -3.6}, "Ga 4p": {"electrons_per_atom": 0.8, "centre_eV": -2.66, "lower_mark_eV": -6.4, "upper_mark_eV": -1.3}, "O 2p": {"electrons_per_atom": 5.0, "centre_eV": -1.32, "lower_mark_eV": -4.1, "upper_mark_eV": -0.1}}, "shares_within_0.3_eV_of_the_valence_band_top_percent": {"O 2p": 90, "Bi 6p": 4, "Bi 6s": 3, "the rest": 4}, "shares_within_0.3_eV_of_the_conduction_band_bottom_percent": {"Bi 6p": 57, "O 2p": 22, "Ga 4s": 3, "Ga 4p": 1, "the rest": 16}, "shares_of_the_highest_filled_state_percent": {"O 2p": 97, "the rest": 2}, "shares_of_the_lowest_empty_state_percent": {"Bi 6p": 60, "O 2p": 20, "Ga 4s": 3, "the rest": 16}}, "structure": {"cell": {"a": 5.914, "c": 9.011}, "sites": [["Cs", "2d", "1/3", "2/3", 0.408], ["Bi", "2d", "1/3", "2/3", 0.8554], ["Ga", "2c", 0, 0, 0.2005], ["O", "1a", 0, 0, 0], ["O", "6i", 0.1682, 0.8318, 0.7248]], "relaxed_in": "r²SCAN", "starting_structure": "a calculated one, made by putting other elements into a structure from the Materials Project or the Crystallography Open Database and relaxing it with the learned potential PET-OMat"}, "ground_state": {"method": "r²SCAN", "program": "our DFT code", "energy_above_hull_meV_per_atom": 0, "magnetic_order": "none"}, "notes_on_the_results": {"notes": ["The highest energy at which Cs 5p holds most of the states is −5.55 eV, and the next band begins 0.45 eV above that.", "The remaining notes are on the crystal's structure and ground state.", "Without spin–orbit coupling, a wide gap in r²SCAN of an oxide of Bi is typically within about 10% of the measured edge of absorption."]}, "run_times": {"this_property": ["Our DFT code, r²SCAN single point with density of states (13 atoms, 75 k-points, 726-point k-mesh for the density of states): 17 s on 16 vCPUs (Intel Xeon)."]}}